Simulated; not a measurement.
{"formula": "WOF3", "space_group": "P2_12_12_1", "property": "refractive index and optical absorption", "method": {"name": "r²SCAN+U by independent particles, moved to HSE06's gap, without excitons, local fields, phonons or spin–orbit coupling", "program": "dft", "known_error": "We have no test on magnets, and in our tests on 54 other crystals with direct gaps over 1.2 eV, it missed the refractive index measured below the gap by 3% on average."}, "notes": ["Those differ slightly, which adds to the error of any difference between the runs, and can by itself fail a check.", "In a magnet one shift for all transitions is crude, and those within an ion's own shell, which colour many such crystals, are missing. If p, d or f levels of W form a band edge, spin–orbit coupling mixes them, which can brighten a weak or forbidden transition, though not one that parity forbids, and can shrink the spread between polarisations.", "Spin–orbit coupling, which is left out, may change the gap and this spectrum.", "The onsets share the error of HSE06's gap. In our one test on a magnet of a 4d or 5d metal HSE06's gap was about 2 eV wider than the measured one, and in 44 magnetic insulators of 3d metals it missed by 0.7 eV on average.", "Coordinates of k are in the reciprocal axes of the conventional cell.", "The remaining notes are on the crystal's structure and ground state.", "The gap in r²SCAN+U may be too narrow, but a U on Mo or W can also open a gap in a crystal that is really a metal.", "The magnetic orders were compared without spin–orbit coupling, which is strong on W, and can change which is lowest.", "r²SCAN+U can choose the wrong magnetic order, or give one to a crystal that really has none.", "A U can give moments to a compound with one d electron that really has none, as it does the metal SrVO₃, and VO₂, whose ions really pair."], "caution": "Some of these results are doubtful; see the notes after them.", "structure": {"cell": {"a": 5.103, "b": 5.555, "c": 9.226}, "sites": [["W", "4a", 0.1521, 0.1272, 0.1424], ["O", "4a", 0.0152, 0.3785, 0.2418], ["F", "4a", 0.0286, 0.8982, 0.7407], ["F", "4a", 0.1712, 0.6448, 0.4978], ["F", "4a", 0.2394, 0.1052, 0.5097]], "relaxed_in": "r²SCAN+U (U = 3 eV on W)", "starting_structure": "a calculated one from the Materials Project"}, "values": {"refractive_index_at_long_wavelengths": 2.02, "electronic_permittivity": 4.07, "refractive_index_at_589_nm": 2.26, "refractive_index_at_589_nm_by_polarisation": {"along a": 2.06, "along b": 2.54, "along c": 2.15}, "birefringence_at_long_wavelengths": 0.299, "birefringence_at_589_nm": 0.478, "abbe_number": null, "onset_of_direct_absorption_at_1_per_μm_eV": 2.03, "onset_above_band_gap_eV": 0.86, "onset_of_direct_absorption_at_10_per_μm_eV": 2.61, "direct_absorption_at_589_nm_per_μm": 0.66, "efficiency_of_an_ideal_solar_cell_0.5_μm_thick_by_direct_absorption_percent": 9.0}, "ground_state": {"method": "r²SCAN+U", "program": "dft", "energy_above_hull_meV_per_atom": 0, "magnetic_order": "antiferromagnetic"}, "notes_on_the_results": {"notes": ["Every transition is moved down by 0.18 eV, which makes the least direct gap 1.17 eV, as in HSE06. That is also its band gap.", "The transition across r²SCAN+U's least direct gap, at the zone-boundary point k = (0, 0, 0.5), is forbidden or nearly so: its Kane energy 2|p|²/m is under 0.01 eV. The first transition at that point whose mean Kane energy is 1 eV or more lies 2.53 eV higher.", "Direct absorption that is under 1 per μm, but can still matter in a thick piece, begins at the least direct gap of 1.17 eV.", "Some polarisation reaches 1 per μm at 2.01 eV, but from 2.15 to 2.53 eV none does, and only at 2.58 eV do they all. By axis, it is first reached at 2.55 eV along a, 2.58 eV along b and 2.01 eV along c. In between, the strongest absorption falls back to 0.70 per μm, at 2.40 eV.", "Up to 8 eV, the mean ε₂, smoothed, has peaks of 8.0 at 2.8 eV, 1.5 at 3.8 eV, 1.6 at 4.5 eV and 4.7 at 5.9 eV.", "Light of 589 nm lies above the direct gap, so the index there is the real part of a complex one, which we haven't tested and which can change fast with the wavelength. The mean index rises by 0.6786 from 656 to 486 nm, for an Abbe number of 1.9, which doesn't count, since the crystal absorbs at or near those wavelengths.", "Sunlight (AM1.5G) offers 41.2 mA/cm² above the band gap of 1.17 eV, of which a film 500 nm thick on a mirror, with no reflection at its front, absorbs 11.5. With only the radiative loss of a perfect absorber with that gap, a film's efficiency would be 9.0%.", "A weaker band lies below the main absorption, and the onset at 1 per μm may be either's."]}, "run_times": {"this_property": ["HSE06 single point (20 atoms, 32 k-points, spin-polarised): 66 s on 16 vCPUs (AMD EPYC).", "PBEsol+U single point, 2 runs (20 atoms, 12 k-points, spin-polarised): 13 s each on 4 vCPUs (AMD EPYC).", "PBEsol+U search for the lowest filling of the orbitals (20 atoms, 12 k-points, spin-polarised, light settings): 71 s on 4 vCPUs (AMD EPYC).", "HSE06 single point (20 atoms, 32 k-points, spin-polarised): 2.5 min on 16 vCPUs (AMD EPYC).", "r²SCAN+U single point with independent-particle optics, 2 runs (20 atoms, 168 k-points, spin-polarised): 92 s (1 k-point for the optics, 46 empty bands) and 21 min (78 empty bands) on 16 vCPUs (AMD EPYC).", "Together these used 7.1 vCPU-hours."]}}